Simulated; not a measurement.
{"formula": "CaBiTeO6", "space_group": "P-31c", "property": "dielectric response", "method": {"name": "PBEsol perturbation theory, at 0 K", "program": "dft", "known_error": "In our tests of PBEsol on magnetic insulators, nearly all with a U, the electronic permittivity was typically 17% above the measured one (17 crystals, whose mean errors ran from 5 to 40%), and the static one typically 15% off, mostly too high, and at worst by about 43% (19, many measured at room temperature)."}, "notes": ["HSE06, or a U, can also open a gap in a crystal that is really a metal, and an insulator's response then doesn't apply to it.", "The remaining notes are on the crystal's structure and ground state.", "Without a U, r²SCAN can turn an insulating oxide or halide with moments into a metal.", "r²SCAN can give a metal moments that are too large, or that the real one lacks, and can choose the wrong order.", "By the formula's charges, its Bi or Te has a partly filled s shell, so in the real crystal those ions may split into two valences, and have no moments. In our tests the lowest forms of BaBiO₃, SrBiO₃ and BiO₂ had two Bi sites and no moments."], "caution": "Some of these results are doubtful; see the notes after them.", "structure": {"cell": {"a": 5.537, "c": 9.727}, "sites": [["Ca", "2b", 0, 0, 0], ["Bi", "2c", "1/3", "2/3", 0.25], ["Te", "2d", "2/3", "1/3", 0.25], ["O", "12i", 0.0414, 0.3821, 0.6369]], "relaxed_in": "r²SCAN", "starting_structure": "a calculated one from the Alexandria database"}, "values": {"static_permittivity": null, "electronic_permittivity": null, "ionic_permittivity": null, "refractive_index": null, "principal_refractive_indices": null, "birefringence": null, "reflectance_below_the_gap": null, "electronic_polarisability_Å3_per_formula_unit": null, "static_permittivity_tensor": null, "electronic_permittivity_tensor": null, "born_charges_e": null, "infrared_active_frequencies_cm-1": null, "permittivity_that_each_adds": null, "other_optical_frequencies_cm-1": null, "highest_polar_longitudinal_frequency_cm-1": null}, "ground_state": {"method": "r²SCAN", "program": "dft", "energy_above_hull_meV_per_atom": 97, "magnetic_order": "ferromagnetic", "kind_of_order_is_decided_in_this_method": false}, "notes_on_the_results": {"notes": ["No permittivity is given. In r²SCAN the gap is under 0.3 eV, so the crystal was relaxed again in PBEsol. These results are for that crystal, and the structure that is given is the one from which it began. The new cell is 0.1% smaller. In PBEsol the crystal has no gap, so it screens a steady field completely.", "The crystal has no gap in r²SCAN, and a separate run found one of 0.40 eV in HSE06. Spin–orbit coupling, which is left out, may narrow or close this gap. In our tests on 266 insulators with bismuth, it took 0.45 eV off the gap in the median, and up to 1.7.", "The remaining notes are on the crystal's structure and ground state.", "The magnetic order is undecided, since a rougher run with opposed spins, which are slight within the atomic spheres, ended near or below parallel spins and wasn't followed up."]}, "run_times": {"this_property": ["PBEsol single point (18 atoms, 48 k-points, spin-polarised): 11 s on 4 vCPUs (Intel Xeon).", "PBEsol single point (18 atoms, 405 k-points, spin-polarised): 12 s on 16 vCPUs (Intel Xeon).", "PBEsol relaxation (18 atoms, 196 k-points, spin-polarised, 6 steps): 19 s on 16 vCPUs (Intel Xeon).", "PBEsol single point with band energies, 2 runs (18 atoms, 405 k-points, spin-polarised): 14 s (bands at 123 k-points) and 21 s (bands at 6 k-points) on 16 vCPUs.", "Together these used 18 vCPU-minutes."]}}